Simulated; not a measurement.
{"material": "amorphous La₀.₈Zn₀.₂O₁.₄ on GaN", "family": "amorphous insulators on GaN and silicon carbide", "design": {"channel": "GaN", "host": "La", "guest": "Zn", "share": 0.2, "nitrogen": 0}, "what": "one periodic stack of amorphous La₀.₈Zn₀.₂O₁.₄ and GaN(0001), with two interfaces", "formula": "Ga120La32Zn8H18N120O65", "method": "Quenched from the melt with the learned potential PET-MAD, and partly relaxed in r²SCAN with the channel's inner planes held. The barriers use this stack's line-up, HSE06 edges for the channel, and dielectric-dependent PBE0 edges for the vibrating glass. The channel is two mirrored halves, whose backs are capped with hydrogen and face each other across a gap.", "check_against_measurements": {"summary": "Barriers for holes were compared with 18 photoemission values from three groups, mostly of simple oxides on GaN. A change of insulator within one group's values was 0.63 eV off, against 1.03 eV for predicting no change, but among the metal oxides alone it was hardly better than predicting no change. Barriers for electrons failed the same check (1.6 eV off, no better than no change), and oxynitrides, the interface's own dipole and the other properties are unchecked.", "properties": {"barrier for holes": {"bar": "missed, with an error in a change of 0.63 eV, where 0.5 was allowed and predicting no change gives 1.03", "least_change_taken_as_resolved": "0.65 eV"}}, "failed": {"barrier for electrons": "an error in a change of 1.63 eV, against a bar of 0.50 and 1.60 for predicting no change"}}, "known_limit": "Against 12 measured cases on GaN and SiC, ten of this method's conduction edges were within about 0.8 eV, as often high as low. MgO's was about 3 eV too low, and that of an oxide of Al and Ti 1.5 eV too high. So a change in the barrier for electrons between insulators was no better than predicting none.", "caveats": ["By our own rule, a cell is partly crystallised if its cations' strongest Bragg peak is over half a perfect crystal's. Glassy ones have 0.15 to 0.4 of it, and some lie between.", "The hybrid's gaps of these glasses can miss those of real films by about 2 eV either way. Silica's is 9.9 eV against a measured 8.9 (Afanas'ev and Stesmans, 2000), and MgO's barriers on GaN are 2.3 eV for holes and 0.1 for electrons, against a measured 1.2 and 2.8 (Supardan and colleagues, 2019)."], "against_photoemission": "This very pair wasn't compared. In the check's La₂O₃ on GaN, the barrier for holes is 0.97 eV below one group's measured value. This design may miss by another amount.", "quench_ps": 13.8, "partly_crystallised": false, "strongest_bragg_peak_of_the_cations": 0.32, "barriers_ev": {"electrons": 1.628, "holes": 0.043}, "r2scan_gap_at_one_k_point_ev": 1.824, "largest_force_left_ev_angstrom": 0.213, "structure_from_learned_potential": {"lattice_angstrom": [[9.567, 5.524, 0.0], [-9.567, 5.524, 0.0], [0.0, 0.0, 47.706]], "sites_fractional": [["Ga", 0.9962, 0.4982, 0.5887], ["Ga", 0.1694, 0.8256, 0.5904], ["Ga", 0.0065, 0.0038, 0.5869], ["Ga", 0.1662, 0.3317, 0.5866], ["Ga", 0.3361, 0.6619, 0.591], ["Ga", 0.3376, 0.176, 0.5883], ["Ga", 0.514, 0.5061, 0.5875], ["Ga", 0.6668, 0.8387, 0.5902], ["Ga", 0.5019, 0.0025, 0.5895], ["Ga", 0.6677, 0.3336, 0.5799], ["Ga", 0.8336, 0.671, 0.5805], ["Ga", 0.8384, 0.1671, 0.5902], ["N", 0.1682, 0.661, 0.5759], ["N", 0.3323, 0.0011, 0.5767], ["N", 0.1704, 0.1687, 0.5732], ["N", 0.3403, 0.4995, 0.5753], ["N", 0.4985, 0.8334, 0.5757], ["N", 0.5036, 0.3358, 0.5729], ["N", 0.6713, 0.6773, 0.5735], ["N", 0.8356, 0.001, 0.5753], ["N", 0.6714, 0.1678, 0.575], ["N", 0.8332, 0.5033, 0.5733], ["N", 0.0061, 0.8326, 0.5747], ["N", 0.9987, 0.334, 0.5745], ["Ga", 0.1679, 0.6662, 0.5345], ["Ga", 0.3331, 0.0001, 0.5348], ["Ga", 0.1674, 0.1674, 0.5331], ["Ga", 0.3337, 0.5005, 0.5342], ["Ga", 0.4993, 0.8326, 0.5346], ["Ga", 0.4981, 0.3333, 0.5322], ["Ga", 0.6653, 0.6685, 0.5325], ["Ga", 0.8331, 0.9999, 0.5343], ["Ga", 0.6673, 0.164, 0.5332], ["Ga", 0.8352, 0.5006, 0.5316], ["Ga", 0.0034, 0.8355, 0.533], ["Ga", 0.9995, 0.3328, 0.5338], ["N", 0.0, 0.5, 0.5203], ["N", 0.1667, 0.8333, 0.5203], ["N", 0.0, 0.0, 0.5203], ["N", 0.1667, 0.3333, 0.5203], ["N", 0.3333, 0.6667, 0.5203], ["N", 0.3333, 0.1667, 0.5203], ["N", 0.5, 0.5, 0.5203], ["N", 0.6667, 0.8333, 0.5203], ["N", 0.5, 0.0, 0.5203], ["N", 0.6667, 0.3333, 0.5203], ["N", 0.8333, 0.6667, 0.5203], ["N", 0.8333, 0.1667, 0.5203], ["Ga", 0.0, 0.5, 0.4793], ["Ga", 0.1667, 0.8333, 0.4793], ["Ga", 0.0, 0.0, 0.4793], ["Ga", 0.1667, 0.3333, 0.4793], ["Ga", 0.3333, 0.6667, 0.4793], ["Ga", 0.3333, 0.1667, 0.4793], ["Ga", 0.5, 0.5, 0.4793], ["Ga", 0.6667, 0.8333, 0.4793], ["Ga", 0.5, 0.0, 0.4793], ["Ga", 0.6667, 0.3333, 0.4793], ["Ga", 0.8333, 0.6667, 0.4793], ["Ga", 0.8333, 0.1667, 0.4793], ["N", 0.1667, 0.6667, 0.4658], ["N", 0.3333, 1.0, 0.4658], ["N", 0.1667, 0.1667, 0.4658], ["N", 0.3333, 0.5, 0.4658], ["N", 0.5, 0.8333, 0.4658], ["N", 0.5, 0.3333, 0.4658], ["N", 0.6667, 0.6667, 0.4658], ["N", 0.8333, 1.0, 0.4658], ["N", 0.6667, 0.1667, 0.4658], ["N", 0.8333, 0.5, 0.4658], ["N", 0.0, 0.8333, 0.4658], ["N", 1.0, 0.3333, 0.4658], ["Ga", 0.1667, 0.6667, 0.4248], ["Ga", 0.3333, 1.0, 0.4248], ["Ga", 0.1667, 0.1667, 0.4248], ["Ga", 0.3333, 0.5, 0.4248], ["Ga", 0.5, 0.8333, 0.4248], ["Ga", 0.5, 0.3333, 0.4248], ["Ga", 0.6667, 0.6667, 0.4248], ["Ga", 0.8333, 1.0, 0.4248], ["Ga", 0.6667, 0.1667, 0.4248], ["Ga", 0.8333, 0.5, 0.4248], ["Ga", 0.0, 0.8333, 0.4248], ["Ga", 1.0, 0.3333, 0.4248], ["N", 0.0, 0.5, 0.4114], ["N", 0.1667, 0.8333, 0.4114], ["N", 0.0, 0.0, 0.4114], ["N", 0.1667, 0.3333, 0.4114], ["N", 0.3333, 0.6667, 0.4114], ["N", 0.3333, 0.1667, 0.4114], ["N", 0.5, 0.5, 0.4114], ["N", 0.6667, 0.8333, 0.4114], ["N", 0.5, 0.0, 0.4114], ["N", 0.6667, 0.3333, 0.4114], ["N", 0.8333, 0.6667, 0.4114], ["N", 0.8333, 0.1667, 0.4114], ["Ga", 0.0, 0.5, 0.3704], ["Ga", 0.1667, 0.8333, 0.3704], ["Ga", 0.0, 0.0, 0.3704], ["Ga", 0.1667, 0.3333, 0.3704], ["Ga", 0.3333, 0.6667, 0.3704], ["Ga", 0.3333, 0.1667, 0.3704], ["Ga", 0.5, 0.5, 0.3704], ["Ga", 0.6667, 0.8333, 0.3704], ["Ga", 0.5, 0.0, 0.3704], ["Ga", 0.6667, 0.3333, 0.3704], ["Ga", 0.8333, 0.6667, 0.3704], ["Ga", 0.8333, 0.1667, 0.3704], ["N", 0.1667, 0.6667, 0.357], ["N", 0.3333, 1.0, 0.357], ["N", 0.1667, 0.1667, 0.357], ["N", 0.3333, 0.5, 0.357], ["N", 0.5, 0.8333, 0.357], ["N", 0.5, 0.3333, 0.357], ["N", 0.6667, 0.6667, 0.357], ["N", 0.8333, 1.0, 0.357], ["N", 0.6667, 0.1667, 0.357], ["N", 0.8333, 0.5, 0.357], ["N", 0.0, 0.8333, 0.357], ["N", 1.0, 0.3333, 0.357], ["H", 0.3333, 1.0, 0.3356], ["H", 0.1667, 0.1667, 0.3356], ["H", 0.3333, 0.5, 0.3356], ["H", 0.5, 0.8333, 0.3356], ["H", 0.6667, 0.6667, 0.3356], ["H", 0.6667, 0.1667, 0.3356], ["H", 0.8333, 0.5, 0.3356], ["H", 0.0, 0.8333, 0.3356], ["H", 1.0, 0.3333, 0.3356], ["Ga", 0.9976, 0.5024, 0.9978], ["Ga", 0.1646, 0.8303, 0.9983], ["Ga", 0.9953, 0.9932, 0.9991], ["Ga", 0.1655, 0.3328, 0.0074], ["Ga", 0.3327, 0.6674, 0.9983], ["Ga", 0.3321, 0.1667, 0.0011], ["Ga", 0.4985, 0.4972, 0.0], ["Ga", 0.6663, 0.8372, 0.998], ["Ga", 0.5002, 0.0026, 0.0107], ["Ga", 0.6529, 0.3233, 0.9995], ["Ga", 0.8224, 0.6622, 0.0005], ["Ga", 0.8373, 0.1667, 0.9997], ["N", 0.1657, 0.6653, 0.0123], ["N", 0.3294, 0.998, 0.0142], ["N", 0.1617, 0.1629, 0.0136], ["N", 0.332, 0.5017, 0.0133], ["N", 0.4982, 0.8325, 0.0136], ["N", 0.4953, 0.331, 0.0148], ["N", 0.6589, 0.6692, 0.0137], ["N", 0.8327, 0.999, 0.0131], ["N", 0.6713, 0.1672, 0.0147], ["N", 0.8258, 0.4927, 0.012], ["N", 0.9974, 0.8281, 0.013], ["N", 0.9998, 0.3372, 0.0135], ["Ga", 0.1664, 0.6664, 0.0536], ["Ga", 0.3297, 0.9991, 0.0558], ["Ga", 0.1655, 0.1644, 0.0553], ["Ga", 0.3352, 0.502, 0.055], ["Ga", 0.5004, 0.8302, 0.0553], ["Ga", 0.5002, 0.3336, 0.055], ["Ga", 0.6661, 0.6674, 0.0543], ["Ga", 0.8331, 0.9993, 0.0541], ["Ga", 0.6703, 0.17, 0.0559], ["Ga", 0.8327, 0.4993, 0.0536], ["Ga", 0.9995, 0.8323, 0.054], ["Ga", 0.9986, 0.3345, 0.0551], ["N", 0.0, 0.5, 0.0679], ["N", 0.1667, 0.8333, 0.0679], ["N", 0.0, 0.0, 0.0679], ["N", 0.1667, 0.3333, 0.0679], ["N", 0.3333, 0.6667, 0.0679], ["N", 0.3333, 0.1667, 0.0679], ["N", 0.5, 0.5, 0.0679], ["N", 0.6667, 0.8333, 0.0679], ["N", 0.5, 0.0, 0.0679], ["N", 0.6667, 0.3333, 0.0679], ["N", 0.8333, 0.6667, 0.0679], ["N", 0.8333, 0.1667, 0.0679], ["Ga", 0.0, 0.5, 0.1089], ["Ga", 0.1667, 0.8333, 0.1089], ["Ga", 0.0, 0.0, 0.1089], ["Ga", 0.1667, 0.3333, 0.1089], ["Ga", 0.3333, 0.6667, 0.1089], ["Ga", 0.3333, 0.1667, 0.1089], ["Ga", 0.5, 0.5, 0.1089], ["Ga", 0.6667, 0.8333, 0.1089], ["Ga", 0.5, 0.0, 0.1089], ["Ga", 0.6667, 0.3333, 0.1089], ["Ga", 0.8333, 0.6667, 0.1089], ["Ga", 0.8333, 0.1667, 0.1089], ["N", 0.1667, 0.6667, 0.1223], ["N", 0.3333, 1.0, 0.1223], ["N", 0.1667, 0.1667, 0.1223], ["N", 0.3333, 0.5, 0.1223], ["N", 0.5, 0.8333, 0.1223], ["N", 0.5, 0.3333, 0.1223], ["N", 0.6667, 0.6667, 0.1223], ["N", 0.8333, 1.0, 0.1223], ["N", 0.6667, 0.1667, 0.1223], ["N", 0.8333, 0.5, 0.1223], ["N", 0.0, 0.8333, 0.1223], ["N", 1.0, 0.3333, 0.1223], ["Ga", 0.1667, 0.6667, 0.1633], ["Ga", 0.3333, 1.0, 0.1633], ["Ga", 0.1667, 0.1667, 0.1633], ["Ga", 0.3333, 0.5, 0.1633], ["Ga", 0.5, 0.8333, 0.1633], ["Ga", 0.5, 0.3333, 0.1633], ["Ga", 0.6667, 0.6667, 0.1633], ["Ga", 0.8333, 1.0, 0.1633], ["Ga", 0.6667, 0.1667, 0.1633], ["Ga", 0.8333, 0.5, 0.1633], ["Ga", 0.0, 0.8333, 0.1633], ["Ga", 1.0, 0.3333, 0.1633], ["N", 0.0, 0.5, 0.1767], ["N", 0.1667, 0.8333, 0.1767], ["N", 0.0, 0.0, 0.1767], ["N", 0.1667, 0.3333, 0.1767], ["N", 0.3333, 0.6667, 0.1767], ["N", 0.3333, 0.1667, 0.1767], ["N", 0.5, 0.5, 0.1767], ["N", 0.6667, 0.8333, 0.1767], ["N", 0.5, 0.0, 0.1767], ["N", 0.6667, 0.3333, 0.1767], ["N", 0.8333, 0.6667, 0.1767], ["N", 0.8333, 0.1667, 0.1767], ["Ga", 0.0, 0.5, 0.2178], ["Ga", 0.1667, 0.8333, 0.2178], ["Ga", 0.0, 0.0, 0.2178], ["Ga", 0.1667, 0.3333, 0.2178], ["Ga", 0.3333, 0.6667, 0.2178], ["Ga", 0.3333, 0.1667, 0.2178], ["Ga", 0.5, 0.5, 0.2178], ["Ga", 0.6667, 0.8333, 0.2178], ["Ga", 0.5, 0.0, 0.2178], ["Ga", 0.6667, 0.3333, 0.2178], ["Ga", 0.8333, 0.6667, 0.2178], ["Ga", 0.8333, 0.1667, 0.2178], ["N", 0.1667, 0.6667, 0.2312], ["N", 0.3333, 1.0, 0.2312], ["N", 0.1667, 0.1667, 0.2312], ["N", 0.3333, 0.5, 0.2312], ["N", 0.5, 0.8333, 0.2312], ["N", 0.5, 0.3333, 0.2312], ["N", 0.6667, 0.6667, 0.2312], ["N", 0.8333, 1.0, 0.2312], ["N", 0.6667, 0.1667, 0.2312], ["N", 0.8333, 0.5, 0.2312], ["N", 0.0, 0.8333, 0.2312], ["N", 1.0, 0.3333, 0.2312], ["H", 0.3333, 1.0, 0.2526], ["H", 0.1667, 0.1667, 0.2526], ["H", 0.3333, 0.5, 0.2526], ["H", 0.5, 0.8333, 0.2526], ["H", 0.6667, 0.6667, 0.2526], ["H", 0.6667, 0.1667, 0.2526], ["H", 0.8333, 0.5, 0.2526], ["H", 0.0, 0.8333, 0.2526], ["H", 1.0, 0.3333, 0.2526], ["O", 0.5057, 0.1897, 0.8849], ["La", 0.2168, 0.0157, 0.6489], ["O", 0.3053, 0.0594, 0.7313], ["O", 0.7834, 0.6509, 0.9635], ["O", 0.3533, 0.2181, 0.6259], ["O", 0.8335, 0.345, 0.8911], ["O", 0.1714, 0.4857, 0.8761], ["La", 0.8616, 0.9651, 0.6565], ["O", 0.3998, 0.444, 0.6966], ["O", 0.9988, 0.5091, 0.9588], ["O", 0.9865, 0.8464, 0.6734], ["O", 0.8453, 0.7138, 0.7318], ["O", 0.0148, 0.1175, 0.7352], ["O", 0.1564, 0.3309, 0.6248], ["La", 0.4834, 0.8459, 0.6558], ["Zn", 0.6664, 0.3746, 0.8844], ["Zn", 0.1646, 0.0034, 0.9449], ["La", 0.0786, 0.271, 0.8484], ["La", 0.7643, 0.3827, 0.8042], ["O", 0.6237, 0.4913, 0.8013], ["O", 0.6575, 0.8662, 0.9595], ["O", 0.3147, 0.1482, 0.9634], ["La", 0.4292, 0.2985, 0.9289], ["O", 0.1771, 0.3425, 0.7935], ["O", 0.7561, 0.7808, 0.8286], ["La", 0.8124, 0.7169, 0.7818], ["O", 0.9916, 0.9785, 0.9608], ["Zn", 0.9586, 0.6106, 0.7336], ["O", 0.1284, 0.9629, 0.9055], ["O", 0.5659, 0.1781, 0.8184], ["Zn", 0.3264, 0.4473, 0.8852], ["O", 0.4977, 0.0746, 0.6807], ["O", 0.3473, 0.3451, 0.8554], ["O", 0.0873, 0.0719, 0.834], ["La", 0.0742, 0.9208, 0.7197], ["La", 0.7108, 0.2174, 0.6638], ["O", 0.3961, 0.8701, 0.7839], ["O", 0.6802, 0.1606, 0.7474], ["Zn", 0.2117, 0.861, 0.8906], ["O", 0.3199, 0.1719, 0.793], ["La", 0.9516, 0.7247, 0.9323], ["O", 0.9421, 0.6432, 0.8133], ["O", 0.3584, 0.6899, 0.96], ["O", 0.8634, 0.1889, 0.962], ["La", 0.5838, 0.8397, 0.7978], ["La", 0.1094, 0.2939, 0.7018], ["O", 0.059, 0.4433, 0.6766], ["La", 0.5914, 0.5663, 0.8467], ["La", 0.1687, 0.8011, 0.8034], ["O", 0.0985, 0.7153, 0.7092], ["La", 0.9258, 0.9003, 0.8627], ["O", 0.6527, 0.8365, 0.6927], ["O", 0.5743, 0.6539, 0.7575], ["O", 0.5643, 0.5197, 0.624], ["O", 0.4814, 0.472, 0.9628], ["La", 0.9797, 0.5312, 0.8582], ["O", 0.6666, 0.059, 0.9156], ["O", 0.861, 0.1426, 0.6886], ["La", 0.0147, 0.6352, 0.6644], ["O", 0.6662, 0.8491, 0.6288], ["Zn", 0.2435, 0.5199, 0.8068], ["O", 0.0298, 0.0002, 0.6242], ["O", 0.7416, 0.4753, 0.8512], ["La", 0.4302, 0.4205, 0.7772], ["Zn", 0.7201, 0.3449, 0.7332], ["O", 0.1811, 0.6212, 0.8256], ["O", 0.7093, 0.3861, 0.6935], ["O", 0.491, 0.636, 0.8855], ["Zn", 0.0129, 0.3547, 0.6403], ["O", 0.8475, 0.1695, 0.629], ["La", 0.6, 0.6546, 0.9322], ["O", 0.1883, 0.1525, 0.6839], ["O", 0.2454, 0.8883, 0.8504], ["O", 0.1649, 0.8001, 0.6292], ["O", 0.8596, 0.4773, 0.7593], ["O", 0.8933, 0.3022, 0.8345], ["La", 0.0699, 0.0974, 0.7838], ["O", 0.5977, 0.252, 0.9635], ["La", 0.8629, 0.0328, 0.9281], ["La", 0.7894, 0.3224, 0.9373], ["O", 0.938, 0.4721, 0.6254], ["O", 0.8077, 0.947, 0.7757], ["O", 0.1773, 0.8397, 0.9597], ["O", 0.5755, 0.9121, 0.8431], ["O", 0.3474, 0.8094, 0.9061], ["La", 0.4781, 0.9306, 0.9423], ["O", 0.0596, 0.6573, 0.8991], ["O", 0.9045, 0.0895, 0.8763], ["O", 0.5377, 0.3402, 0.7451], ["O", 0.0557, 0.8844, 0.7727], ["La", 0.3619, 0.1464, 0.8428], ["O", 0.3507, 0.65, 0.6297], ["O", 0.816, 0.8121, 0.9079], ["O", 0.2718, 0.389, 0.9224], ["La", 0.373, 0.7364, 0.8597], ["La", 0.4366, 0.2365, 0.7021], ["La", 0.6946, 0.128, 0.8649], ["O", 0.6598, 0.4808, 0.9153], ["La", 0.7648, 0.021, 0.7311], ["O", 0.4393, 0.6129, 0.8164], ["La", 0.1887, 0.557, 0.9266], ["La", 0.4559, 0.0934, 0.7687], ["O", 0.522, 0.0213, 0.6273], ["La", 0.6266, 0.6289, 0.7127], ["La", 0.3684, 0.4381, 0.6465]]}, "structure_after_r2scan": {"lattice_angstrom": [[9.567, 5.524, 0.0], [-9.567, 5.524, 0.0], [0.0, 0.0, 47.706]], "sites_fractional": [["Ga", 0.9976, 0.4989, 0.589], ["Ga", 0.1658, 0.8239, 0.5893], ["Ga", 0.0057, 0.0042, 0.5867], ["Ga", 0.1692, 0.3327, 0.5864], ["Ga", 0.3385, 0.6644, 0.592], ["Ga", 0.3379, 0.1768, 0.5879], ["Ga", 0.5174, 0.5071, 0.5866], ["Ga", 0.667, 0.8407, 0.5899], ["Ga", 0.4927, 0.9984, 0.5898], ["Ga", 0.6673, 0.3338, 0.5823], ["Ga", 0.8317, 0.67, 0.5817], ["Ga", 0.8377, 0.1673, 0.5914], ["N", 0.1694, 0.6604, 0.5756], ["N", 0.3274, 0.0006, 0.5755], ["N", 0.1703, 0.1691, 0.5729], ["N", 0.3429, 0.5017, 0.5754], ["N", 0.4985, 0.8345, 0.5755], ["N", 0.5047, 0.3357, 0.5725], ["N", 0.6721, 0.6796, 0.573], ["N", 0.8359, 0.0032, 0.5752], ["N", 0.6679, 0.1657, 0.5763], ["N", 0.833, 0.5028, 0.5738], ["N", 0.0028, 0.8319, 0.5742], ["N", 0.9995, 0.3336, 0.5748], ["Ga", 0.1682, 0.6659, 0.5347], ["Ga", 0.3324, 0.0, 0.5346], ["Ga", 0.1674, 0.1674, 0.5331], ["Ga", 0.3343, 0.5012, 0.5345], ["Ga", 0.4991, 0.8327, 0.5348], ["Ga", 0.4988, 0.333, 0.5323], ["Ga", 0.6661, 0.6691, 0.5326], ["Ga", 0.8331, 0.0003, 0.5345], ["Ga", 0.6669, 0.164, 0.5342], ["Ga", 0.8347, 0.5004, 0.5323], ["Ga", 0.0024, 0.8349, 0.5332], ["Ga", 0.9995, 0.3326, 0.5343], ["N", 0.0, 0.5, 0.5203], ["N", 0.1667, 0.8333, 0.5203], ["N", 0.0, 0.0, 0.5203], ["N", 0.1667, 0.3333, 0.5203], ["N", 0.3333, 0.6667, 0.5203], ["N", 0.3333, 0.1667, 0.5203], ["N", 0.5, 0.5, 0.5203], ["N", 0.6667, 0.8333, 0.5203], ["N", 0.5, 0.0, 0.5203], ["N", 0.6667, 0.3333, 0.5203], ["N", 0.8333, 0.6667, 0.5203], ["N", 0.8333, 0.1667, 0.5203], ["Ga", 0.0, 0.5, 0.4793], ["Ga", 0.1667, 0.8333, 0.4793], ["Ga", 0.0, 0.0, 0.4793], ["Ga", 0.1667, 0.3333, 0.4793], ["Ga", 0.3333, 0.6667, 0.4793], ["Ga", 0.3333, 0.1667, 0.4793], ["Ga", 0.5, 0.5, 0.4793], ["Ga", 0.6667, 0.8333, 0.4793], ["Ga", 0.5, 0.0, 0.4793], ["Ga", 0.6667, 0.3333, 0.4793], ["Ga", 0.8333, 0.6667, 0.4793], ["Ga", 0.8333, 0.1667, 0.4793], ["N", 0.1667, 0.6667, 0.4658], ["N", 0.3333, 1.0, 0.4658], ["N", 0.1667, 0.1667, 0.4658], ["N", 0.3333, 0.5, 0.4658], ["N", 0.5, 0.8333, 0.4658], ["N", 0.5, 0.3333, 0.4658], ["N", 0.6667, 0.6667, 0.4658], ["N", 0.8333, 1.0, 0.4658], ["N", 0.6667, 0.1667, 0.4658], ["N", 0.8333, 0.5, 0.4658], ["N", 0.0, 0.8333, 0.4658], ["N", 1.0, 0.3333, 0.4658], ["Ga", 0.1667, 0.6667, 0.4248], ["Ga", 0.3333, 1.0, 0.4248], ["Ga", 0.1667, 0.1667, 0.4248], ["Ga", 0.3333, 0.5, 0.4248], ["Ga", 0.5, 0.8333, 0.4248], ["Ga", 0.5, 0.3333, 0.4248], ["Ga", 0.6667, 0.6667, 0.4248], ["Ga", 0.8333, 1.0, 0.4248], ["Ga", 0.6667, 0.1667, 0.4248], ["Ga", 0.8333, 0.5, 0.4248], ["Ga", 0.0, 0.8333, 0.4248], ["Ga", 1.0, 0.3333, 0.4248], ["N", 0.0, 0.5, 0.4114], ["N", 0.1667, 0.8333, 0.4114], ["N", 0.0, 0.0, 0.4114], ["N", 0.1667, 0.3333, 0.4114], ["N", 0.3333, 0.6667, 0.4114], ["N", 0.3333, 0.1667, 0.4114], ["N", 0.5, 0.5, 0.4114], ["N", 0.6667, 0.8333, 0.4114], ["N", 0.5, 0.0, 0.4114], ["N", 0.6667, 0.3333, 0.4114], ["N", 0.8333, 0.6667, 0.4114], ["N", 0.8333, 0.1667, 0.4114], ["Ga", 0.0, 0.5, 0.3704], ["Ga", 0.1667, 0.8333, 0.3704], ["Ga", 0.0, 0.0, 0.3704], ["Ga", 0.1667, 0.3333, 0.3704], ["Ga", 0.3333, 0.6667, 0.3704], ["Ga", 0.3333, 0.1667, 0.3704], ["Ga", 0.5, 0.5, 0.3704], ["Ga", 0.6667, 0.8333, 0.3704], ["Ga", 0.5, 0.0, 0.3704], ["Ga", 0.6667, 0.3333, 0.3704], ["Ga", 0.8333, 0.6667, 0.3704], ["Ga", 0.8333, 0.1667, 0.3704], ["N", 0.1667, 0.6667, 0.357], ["N", 0.3333, 1.0, 0.357], ["N", 0.1667, 0.1667, 0.357], ["N", 0.3333, 0.5, 0.357], ["N", 0.5, 0.8333, 0.357], ["N", 0.5, 0.3333, 0.357], ["N", 0.6667, 0.6667, 0.357], ["N", 0.8333, 1.0, 0.357], ["N", 0.6667, 0.1667, 0.357], ["N", 0.8333, 0.5, 0.357], ["N", 0.0, 0.8333, 0.357], ["N", 1.0, 0.3333, 0.357], ["H", 0.3333, 1.0, 0.3356], ["H", 0.1667, 0.1667, 0.3356], ["H", 0.3333, 0.5, 0.3356], ["H", 0.5, 0.8333, 0.3356], ["H", 0.6667, 0.6667, 0.3356], ["H", 0.6667, 0.1667, 0.3356], ["H", 0.8333, 0.5, 0.3356], ["H", 0.0, 0.8333, 0.3356], ["H", 1.0, 0.3333, 0.3356], ["Ga", 0.9988, 0.5025, 0.9975], ["Ga", 0.1654, 0.8299, 0.9981], ["Ga", 0.997, 0.993, 0.9988], ["Ga", 0.1664, 0.3324, 0.0065], ["Ga", 0.3345, 0.6679, 0.9981], ["Ga", 0.3331, 0.1669, 0.0005], ["Ga", 0.5011, 0.4967, 0.0001], ["Ga", 0.6679, 0.8371, 0.9978], ["Ga", 0.5023, 0.0046, 0.0097], ["Ga", 0.6534, 0.3209, 0.9991], ["Ga", 0.8243, 0.6631, 0.0004], ["Ga", 0.8402, 0.1663, 0.9995], ["N", 0.167, 0.6653, 0.0125], ["N", 0.3308, 0.9984, 0.0141], ["N", 0.1631, 0.1633, 0.0137], ["N", 0.3336, 0.5012, 0.0132], ["N", 0.4999, 0.834, 0.0135], ["N", 0.4967, 0.3293, 0.0149], ["N", 0.6604, 0.6694, 0.014], ["N", 0.8345, 0.9985, 0.0133], ["N", 0.6743, 0.1671, 0.0149], ["N", 0.8262, 0.4923, 0.0119], ["N", 0.9992, 0.8285, 0.0133], ["N", 0.0017, 0.3379, 0.0137], ["Ga", 0.1664, 0.6664, 0.0533], ["Ga", 0.33, 0.9991, 0.0552], ["Ga", 0.1655, 0.1646, 0.0548], ["Ga", 0.3351, 0.5018, 0.0545], ["Ga", 0.5005, 0.8308, 0.0548], ["Ga", 0.5002, 0.3333, 0.0547], ["Ga", 0.6662, 0.6676, 0.0542], ["Ga", 0.8333, 0.9992, 0.0538], ["Ga", 0.6704, 0.1697, 0.0555], ["Ga", 0.8325, 0.499, 0.0532], ["Ga", 0.9997, 0.8324, 0.0538], ["Ga", 0.999, 0.3347, 0.0547], ["N", 0.0, 0.5, 0.0679], ["N", 0.1667, 0.8333, 0.0679], ["N", 0.0, 0.0, 0.0679], ["N", 0.1667, 0.3333, 0.0679], ["N", 0.3333, 0.6667, 0.0679], ["N", 0.3333, 0.1667, 0.0679], ["N", 0.5, 0.5, 0.0679], ["N", 0.6667, 0.8333, 0.0679], ["N", 0.5, 0.0, 0.0679], ["N", 0.6667, 0.3333, 0.0679], ["N", 0.8333, 0.6667, 0.0679], ["N", 0.8333, 0.1667, 0.0679], ["Ga", 0.0, 0.5, 0.1089], ["Ga", 0.1667, 0.8333, 0.1089], ["Ga", 0.0, 0.0, 0.1089], ["Ga", 0.1667, 0.3333, 0.1089], ["Ga", 0.3333, 0.6667, 0.1089], ["Ga", 0.3333, 0.1667, 0.1089], ["Ga", 0.5, 0.5, 0.1089], ["Ga", 0.6667, 0.8333, 0.1089], ["Ga", 0.5, 0.0, 0.1089], ["Ga", 0.6667, 0.3333, 0.1089], ["Ga", 0.8333, 0.6667, 0.1089], ["Ga", 0.8333, 0.1667, 0.1089], ["N", 0.1667, 0.6667, 0.1223], ["N", 0.3333, 1.0, 0.1223], ["N", 0.1667, 0.1667, 0.1223], ["N", 0.3333, 0.5, 0.1223], ["N", 0.5, 0.8333, 0.1223], ["N", 0.5, 0.3333, 0.1223], ["N", 0.6667, 0.6667, 0.1223], ["N", 0.8333, 1.0, 0.1223], ["N", 0.6667, 0.1667, 0.1223], ["N", 0.8333, 0.5, 0.1223], ["N", 0.0, 0.8333, 0.1223], ["N", 1.0, 0.3333, 0.1223], ["Ga", 0.1667, 0.6667, 0.1633], ["Ga", 0.3333, 1.0, 0.1633], ["Ga", 0.1667, 0.1667, 0.1633], ["Ga", 0.3333, 0.5, 0.1633], ["Ga", 0.5, 0.8333, 0.1633], ["Ga", 0.5, 0.3333, 0.1633], ["Ga", 0.6667, 0.6667, 0.1633], ["Ga", 0.8333, 1.0, 0.1633], ["Ga", 0.6667, 0.1667, 0.1633], ["Ga", 0.8333, 0.5, 0.1633], ["Ga", 0.0, 0.8333, 0.1633], ["Ga", 1.0, 0.3333, 0.1633], ["N", 0.0, 0.5, 0.1767], ["N", 0.1667, 0.8333, 0.1767], ["N", 0.0, 0.0, 0.1767], ["N", 0.1667, 0.3333, 0.1767], ["N", 0.3333, 0.6667, 0.1767], ["N", 0.3333, 0.1667, 0.1767], ["N", 0.5, 0.5, 0.1767], ["N", 0.6667, 0.8333, 0.1767], ["N", 0.5, 0.0, 0.1767], ["N", 0.6667, 0.3333, 0.1767], ["N", 0.8333, 0.6667, 0.1767], ["N", 0.8333, 0.1667, 0.1767], ["Ga", 0.0, 0.5, 0.2178], ["Ga", 0.1667, 0.8333, 0.2178], ["Ga", 0.0, 0.0, 0.2178], ["Ga", 0.1667, 0.3333, 0.2178], ["Ga", 0.3333, 0.6667, 0.2178], ["Ga", 0.3333, 0.1667, 0.2178], ["Ga", 0.5, 0.5, 0.2178], ["Ga", 0.6667, 0.8333, 0.2178], ["Ga", 0.5, 0.0, 0.2178], ["Ga", 0.6667, 0.3333, 0.2178], ["Ga", 0.8333, 0.6667, 0.2178], ["Ga", 0.8333, 0.1667, 0.2178], ["N", 0.1667, 0.6667, 0.2312], ["N", 0.3333, 1.0, 0.2312], ["N", 0.1667, 0.1667, 0.2312], ["N", 0.3333, 0.5, 0.2312], ["N", 0.5, 0.8333, 0.2312], ["N", 0.5, 0.3333, 0.2312], ["N", 0.6667, 0.6667, 0.2312], ["N", 0.8333, 1.0, 0.2312], ["N", 0.6667, 0.1667, 0.2312], ["N", 0.8333, 0.5, 0.2312], ["N", 0.0, 0.8333, 0.2312], ["N", 1.0, 0.3333, 0.2312], ["H", 0.3333, 1.0, 0.2526], ["H", 0.1667, 0.1667, 0.2526], ["H", 0.3333, 0.5, 0.2526], ["H", 0.5, 0.8333, 0.2526], ["H", 0.6667, 0.6667, 0.2526], ["H", 0.6667, 0.1667, 0.2526], ["H", 0.8333, 0.5, 0.2526], ["H", 0.0, 0.8333, 0.2526], ["H", 1.0, 0.3333, 0.2526], ["O", 0.5147, 0.1909, 0.8865], ["La", 0.217, 0.0096, 0.6465], ["O", 0.331, 0.0417, 0.729], ["O", 0.7899, 0.6598, 0.9638], ["O", 0.3569, 0.221, 0.6253], ["O", 0.8467, 0.3462, 0.892], ["O", 0.1841, 0.4872, 0.8769], ["La", 0.8629, 0.9517, 0.6579], ["O", 0.4055, 0.433, 0.6941], ["O", 0.9995, 0.5082, 0.9589], ["O", 0.9891, 0.8395, 0.6723], ["O", 0.8528, 0.7286, 0.7304], ["O", 0.0409, 0.1253, 0.7369], ["O", 0.1714, 0.3345, 0.6245], ["La", 0.4973, 0.8623, 0.6575], ["Zn", 0.6796, 0.3753, 0.885], ["Zn", 0.1686, 0.0024, 0.9442], ["La", 0.0954, 0.2688, 0.8497], ["La", 0.7778, 0.3785, 0.8048], ["O", 0.6313, 0.4786, 0.8019], ["O", 0.6601, 0.8658, 0.9597], ["O", 0.3138, 0.1516, 0.963], ["La", 0.4375, 0.298, 0.9282], ["O", 0.1922, 0.3392, 0.7956], ["O", 0.7721, 0.7746, 0.8278], ["La", 0.828, 0.7064, 0.7814], ["O", 0.9974, 0.9813, 0.9609], ["Zn", 0.9325, 0.5959, 0.7269], ["O", 0.1293, 0.9578, 0.9052], ["O", 0.5842, 0.1733, 0.8201], ["Zn", 0.3409, 0.4538, 0.8856], ["O", 0.5587, 0.0984, 0.6816], ["O", 0.3584, 0.3415, 0.8574], ["O", 0.1028, 0.0677, 0.8351], ["La", 0.0904, 0.9179, 0.7202], ["La", 0.7804, 0.2537, 0.6716], ["O", 0.4155, 0.8705, 0.7843], ["O", 0.7026, 0.1685, 0.7476], ["Zn", 0.2183, 0.8601, 0.8906], ["O", 0.335, 0.1653, 0.7927], ["La", 0.9516, 0.7196, 0.9314], ["O", 0.9604, 0.6415, 0.8141], ["O", 0.3622, 0.6889, 0.9603], ["O", 0.8735, 0.1892, 0.9623], ["La", 0.6004, 0.8338, 0.7986], ["La", 0.1308, 0.2881, 0.7022], ["O", 0.0466, 0.4178, 0.6774], ["La", 0.6043, 0.5633, 0.847], ["La", 0.1849, 0.8033, 0.8037], ["O", 0.1019, 0.7107, 0.708], ["La", 0.9361, 0.8965, 0.8628], ["O", 0.6601, 0.8337, 0.6931], ["O", 0.5823, 0.6473, 0.7583], ["O", 0.5837, 0.5207, 0.6221], ["O", 0.4951, 0.4695, 0.9634], ["La", 0.9952, 0.5321, 0.8579], ["O", 0.6743, 0.0607, 0.9158], ["O", 0.8891, 0.1301, 0.69], ["La", 0.0099, 0.634, 0.6648], ["O", 0.6685, 0.8561, 0.6281], ["Zn", 0.2576, 0.5191, 0.8075], ["O", 0.0309, 0.0033, 0.6238], ["O", 0.7538, 0.4707, 0.8513], ["La", 0.4389, 0.4146, 0.7781], ["Zn", 0.7273, 0.3483, 0.7357], ["O", 0.2015, 0.6259, 0.8261], ["O", 0.7858, 0.444, 0.6977], ["O", 0.5064, 0.6396, 0.8854], ["Zn", 0.0302, 0.3592, 0.6389], ["O", 0.8509, 0.1726, 0.6299], ["La", 0.5999, 0.6526, 0.9322], ["O", 0.2016, 0.1319, 0.686], ["O", 0.2633, 0.8912, 0.8509], ["O", 0.1434, 0.7905, 0.6271], ["O", 0.8584, 0.4964, 0.7606], ["O", 0.9093, 0.3023, 0.8351], ["La", 0.0806, 0.0929, 0.7851], ["O", 0.5957, 0.236, 0.9642], ["La", 0.8663, 0.0279, 0.9276], ["La", 0.7926, 0.3173, 0.937], ["O", 0.9436, 0.4685, 0.6258], ["O", 0.8223, 0.9484, 0.7758], ["O", 0.1773, 0.8383, 0.9598], ["O", 0.5958, 0.9104, 0.8439], ["O", 0.3549, 0.808, 0.9065], ["La", 0.4841, 0.9346, 0.9418], ["O", 0.0679, 0.6593, 0.8989], ["O", 0.9173, 0.088, 0.877], ["O", 0.5414, 0.3366, 0.7418], ["O", 0.0701, 0.8827, 0.7724], ["La", 0.3774, 0.1461, 0.8436], ["O", 0.3598, 0.6539, 0.6301], ["O", 0.8181, 0.8074, 0.9079], ["O", 0.2949, 0.4053, 0.9237], ["La", 0.3895, 0.7417, 0.8601], ["La", 0.4451, 0.2201, 0.7005], ["La", 0.7095, 0.1294, 0.8641], ["O", 0.6717, 0.4789, 0.9165], ["La", 0.7832, 0.0184, 0.7326], ["O", 0.454, 0.6068, 0.8168], ["La", 0.1938, 0.5595, 0.9262], ["La", 0.4723, 0.0889, 0.769], ["O", 0.4645, 0.993, 0.627], ["La", 0.6301, 0.6246, 0.7137], ["La", 0.3862, 0.4485, 0.6454]]}, "definitions": "The barrier for holes is the channel's valence edge less the insulator's, and that for electrons is the insulator's conduction edge less the channel's. By our own rule, the glass's valence edge passes over one filled level for every 20 anions, which in oxides usually puts it 0.2 to 0.7 eV under the highest, and with nitrogen can put it further. Its conduction edge passes over up to as many empty levels that are spread over fewer than ten atoms.", "run_times": ["r²SCAN and HSE06 on the channel's crystal (4 atoms): 11 s on 16 vCPUs (Intel Xeon).", "melt, quench and vibrations of the glass with PET-MAD, 6 runs (96 atoms): 1,725 to 1,817 s each on 4 vCPUs (AMD EPYC).", "r²SCAN relaxation of the glass in the DFT code, 6 runs (96 atoms): 185 to 885 s each on 16 vCPUs (AMD EPYC).", "levels of the glass in the DFT code, once with HSE06 and twice with dielectric-dependent PBE0, 6 runs (96 atoms): 302 to 584 s each on 16 vCPUs (AMD EPYC, Intel Xeon).", "melt and quench of the insulator on the channel with PET-MAD, 10 runs (273 atoms): 921 to 1,652 s each on 16 vCPUs (AMD EPYC, Intel Xeon).", "r²SCAN relaxation of the stack in the DFT code, 10 runs (363 atoms): 417 to 1,070 s each on 16 vCPUs (AMD EPYC, Intel Xeon)."]}